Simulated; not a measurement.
{"material": "PdSi on GaN(10-10)", "family": "contacts to nitride semiconductors", "design": {"semiconductor": "GaN", "face": "(10-10)", "contact": "PdSi"}, "name": "PdSi on GaN(10-10)", "semiconductor": "GaN", "semiconductor_face": "(10-10)", "contact": "PdSi", "contact_structure": "MnP type", "contact_space_group": "Pnma", "spin": "none, so any magnetic order is left out", "terminating_element": null, "segregated_element": null, "method": "Periodic cells of alternating semiconductor and contact, each with two interfaces and its own orientation of the contact, which takes the strain. The learned potential PET-MAD chose each cell's endings and arrangement. Our DFT code then relaxed all but the semiconductor's middle in r²SCAN (PAW, 480 eV). A barrier joins r²SCAN's Fermi level to the bulk's HSE06 band edges through the electrostatic potential in that middle, with spin–orbit coupling in the valence edge. It and the interface energy are means of the cell's two interfaces. The interface energy is against the bulk semiconductor and the strained contact, whose strain energy is the learned potential's, at the chemical potentials given, which are in the middle of any range that is left free, and against the pure element for any added atoms. That with no reservoir has each cell at the potentials that favour it least, of those that the two crystals allow. A relaxation has settled once its forces are under 0.12 eV/Å and the next step promises under 0.03 eV, or once they are under 0.35 eV/Å and two steps have gained under 0.03 eV.", "check_against_measurements": {"summary": "This method failed its comparison with measurements on such contacts. Against published electron barriers of 13 contacts on GaN and AlN, it was 1.16 eV off (root mean square), though studies of n-type and p-type layers differ by more than that among themselves. Within one study, the difference between two contacts was 1.00 eV off, which is worse than the 0.42 eV of predicting none. AlGaN₂, BN, most compounds and interface energies are unchecked. That comparison came before the search was made to favour stoichiometric faces, and a rerun of most of its cases was still worse than predicting none. The calculated gaps of GaN and AlN are 3.15 and 5.61 eV, against a measured 3.43 (Liu et al., MRS Proceedings) and 6.02 (Physical Review B 82, 075208, 2010). So these values are this method's, and aren't known to be a real contact's.", "properties": {}}, "notes": ["every interface is clean and at 0 K; the search lets the outer 3 to 4 Å of each crystal mix, which for a reactive metal can take up most or all of the contact, as that may be only 11 Å thick", "the search is short and can miss the lowest arrangement, and the barriers have no image lowering or band bending", "the k-mesh is shifted to leave out the zone's centre, so states at a band's very edge aren't sampled; a negative barrier means that the Fermi level lies in the band, and its size is rough", "VASP supplied the band edges' small steps from the k-mesh to the true extrema, and the spin–orbit shift", "in choosing the cells, any more or less N than a stoichiometric face has was priced at whichever end of the semiconductor's range of chemical potentials favours it least"], "caution": "Some of these results are doubtful; see the notes after them.", "electron_barrier_eV": 0.86, "hole_barrier_eV": 2.29, "hse06_band_gap_eV": 3.15, "interface_energy_J_per_m2": 1.21, "interface_energy_with_no_reservoir_J_per_m2": 1.35, "values_are": "means over the cells", "cells_without_a_result": 0, "barrier_standard_error_eV": 0.14, "barrier_standard_error_is": "from the 0.27 eV by which such a contact's cells usually scatter", "chemical_potentials_against_the_elements_eV": {"Ga": -0.65, "N": -0.65, "Pd": -0.51, "Si": -0.51}, "cells": [{"contact_face": "(010)", "contact_strains_percent": [4.0, -6.9], "area_angstrom2": 33.1, "formula": "Ga32N32Pd19Si17", "electron_barrier_eV": 0.81, "hole_barrier_eV": 2.34, "interface_energy_J_per_m2": 0.9, "rough_electron_barriers_at_the_semiconductors_upper_and_lower_faces_from_the_field_in_its_middle_eV": [1.12, 0.5], "k_mesh": [6, 4, 1], "largest_force_eV_per_angstrom": 0.106, "relaxation_settled": true, "thickest_mixed_layer_angstrom": 2.4, "contact_atoms": 36, "contact_atoms_over_3.6_angstrom_from_the_semiconductors": 24, "structure_from_the_learned_potential": {"lattice_angstrom": [[0.0, 5.194, 0.0], [-6.377, 0.0, 0.0], [1.771, 2.184, 38.351]], "species": ["Pd", "Si", "Si", "Pd", "Pd", "Pd", "Ga", "Pd", "Si", "Ga", "N", "Si", "N", "N", "N", "Ga", "Ga", "Ga", "Ga", "N", "N", "N", "N", "Ga", "Ga", "Ga", "N", "Ga", "N", "Ga", "N", "Ga", "N", "Ga", "N", "Ga", "N", "Ga", "N", "Ga", "N", "Ga", "N", "Ga", "N", "Ga", "N", "Ga", "N", "Ga", "N", "Ga", "N", "Ga", "N", "Ga", "N", "Ga", "Ga", "N", "N", "N", "Ga", "N", "Ga", "N", "Ga", "Ga", "N", "N", "Ga", "N", "Ga", "Si", "Pd", "Pd", "Si", "Pd", "Si", "Pd", "Si", "Pd", "Si", "Pd", "Pd", "Si", "Pd", "Si", "Si", "Pd", "Si", "Pd", "Pd", "Si", "Pd", "Si", "Si", "Pd", "Si", "Pd"], "cartesian_positions_angstrom": [[-5.267, 3.79, -14.617], [-1.196, 4.578, -14.446], [-3.694, 1.91, -14.416], [-6.028, 1.194, -14.483], [-2.821, 3.595, -13.094], [-2.131, 0.949, -12.743], [-4.67, 0.149, -12.468], [-5.286, 2.7, -12.027], [-1.187, 2.738, -11.668], [-1.646, 0.105, -10.357], [-1.551, 3.278, -10.038], [-4.812, 5.187, -10.014], [-4.788, 3.44, -9.929], [-3.315, 0.638, -9.257], [-6.294, 0.628, -9.246], [-3.205, 2.628, -9.212], [-6.326, 2.612, -9.119], [-3.199, 5.181, -7.36], [-0.001, 5.18, -7.347], [-3.178, 3.225, -7.362], [-0.002, 3.228, -7.307], [-1.602, 0.637, -6.472], [-4.784, 0.637, -6.446], [-4.769, 2.592, -6.416], [-1.601, 2.593, -6.417], [-4.782, -0.0, -4.588], [-4.78, 3.239, -4.598], [-1.595, 0.001, -4.595], [-1.597, 3.239, -4.599], [0.0, 2.599, -3.682], [0.0, 0.642, -3.682], [-3.188, 2.599, -3.682], [-3.188, 0.642, -3.682], [-3.188, 0.002, -1.841], [-3.188, 3.239, -1.841], [0.0, 0.002, -1.841], [0.0, 3.239, -1.841], [-4.783, 2.599, -0.92], [-4.783, 0.642, -0.92], [-1.594, 2.599, -0.92], [-1.594, 0.642, -0.92], [-1.594, 0.002, 0.92], [-1.594, 3.239, 0.92], [-4.783, 0.002, 0.92], [-4.783, 3.239, 0.92], [-3.188, 2.599, 1.841], [-3.188, 0.642, 1.841], [0.0, 2.599, 1.841], [0.0, 0.642, 1.841], [0.0, 0.002, 3.682], [0.0, 3.239, 3.682], [-3.188, 0.002, 3.682], [-3.188, 3.239, 3.682], [-1.599, 2.6, 4.594], [-1.597, 0.643, 4.607], [-4.777, 2.598, 4.587], [-4.78, 0.644, 4.596], [-4.772, 5.193, 6.422], [-1.603, 5.2, 6.44], [-4.767, 3.24, 6.433], [-1.612, 3.241, 6.449], [-6.361, 0.648, 7.326], [-6.371, 2.596, 7.302], [-3.202, 0.637, 7.384], [-3.197, 2.595, 7.38], [-6.362, 3.262, 9.126], [-0.02, 5.208, 9.151], [-3.169, 5.204, 9.233], [-3.214, 3.25, 9.278], [-1.583, 0.699, 9.996], [-1.568, 2.607, 10.077], [-4.774, 0.649, 10.174], [-4.831, 2.645, 10.18], [-5.03, 5.185, 11.797], [-0.137, 3.331, 12.061], [-1.044, 0.715, 12.114], [-1.907, 4.126, 13.406], [-4.174, 3.381, 13.495], [-5.83, 1.615, 13.557], [-3.532, 0.754, 13.63], [-5.027, 4.979, 15.259], [-0.288, 3.264, 15.249], [-2.716, 2.452, 15.218], [-1.079, 0.664, 15.161], [-3.479, 0.738, 16.923], [-5.938, 1.57, 16.947], [-4.277, 3.329, 17.009], [-1.842, 4.189, 16.935], [-5.045, 5.035, 18.688], [-0.312, 3.26, 18.679], [-2.72, 2.412, 18.7], [-1.099, 0.662, 18.712], [-3.493, 0.732, 20.444], [-5.929, 1.587, 20.444], [-4.286, 3.332, 20.395], [-1.84, 4.166, 20.448], [-5.052, 5.004, 22.162], [-0.304, 3.254, 22.211], [-2.736, 2.429, 22.154], [-1.073, 0.659, 22.146]]}, "structure_relaxed_in_r2scan": {"lattice_angstrom": [[0.0, 5.194, 0.0], [-6.377, 0.0, 0.0], [1.813, 2.187, 38.351]], "species": ["Pd", "Si", "Si", "Pd", "Pd", "Pd", "Ga", "Pd", "Si", "Ga", "N", "Si", "N", "N", "N", "Ga", "Ga", "Ga", "Ga", "N", "N", "N", "N", "Ga", "Ga", "Ga", "N", "Ga", "N", "Ga", "N", "Ga", "N", "Ga", "N", "Ga", "N", "Ga", "N", "Ga", "N", "Ga", "N", "Ga", "N", "Ga", "N", "Ga", "N", "Ga", "N", "Ga", "N", "Ga", "N", "Ga", "N", "Ga", "Ga", "N", "N", "N", "Ga", "N", "Ga", "N", "Ga", "Ga", "N", "N", "Ga", "N", "Ga", "Si", "Pd", "Pd", "Si", "Pd", "Si", "Pd", "Si", "Pd", "Si", "Pd", "Pd", "Si", "Pd", "Si", "Si", "Pd", "Si", "Pd", "Pd", "Si", "Pd", "Si", "Si", "Pd", "Si", "Pd"], "cartesian_positions_angstrom": [[-5.336, 3.779, -14.537], [-1.265, 4.586, -14.442], [-3.781, 1.903, -14.371], [-6.111, 1.189, -14.427], [-2.856, 3.583, -13.061], [-2.174, 0.937, -12.731], [-4.662, 0.131, -12.482], [-5.252, 2.627, -11.965], [-1.177, 2.722, -11.704], [-1.632, 0.123, -10.369], [-1.532, 3.295, -10.053], [-4.814, 5.219, -10.044], [-4.779, 3.468, -9.906], [-3.312, 0.658, -9.26], [-6.287, 0.651, -9.231], [-3.193, 2.646, -9.222], [-6.319, 2.635, -9.122], [-3.196, 5.192, -7.378], [0.005, 5.191, -7.357], [-3.168, 3.237, -7.359], [0.002, 3.24, -7.299], [-1.599, 0.641, -6.47], [-4.777, 0.642, -6.442], [-4.763, 2.598, -6.425], [-1.596, 2.598, -6.421], [-4.781, 0.001, -4.595], [-4.778, 3.24, -4.598], [-1.596, 0.002, -4.603], [-1.596, 3.24, -4.594], [0.0, 2.599, -3.682], [0.0, 0.642, -3.682], [-3.188, 2.599, -3.682], [-3.188, 0.642, -3.682], [-3.188, 0.002, -1.841], [-3.188, 3.239, -1.841], [0.0, 0.002, -1.841], [0.0, 3.239, -1.841], [-4.783, 2.599, -0.92], [-4.783, 0.642, -0.92], [-1.594, 2.599, -0.92], [-1.594, 0.642, -0.92], [-1.594, 0.002, 0.92], [-1.594, 3.239, 0.92], [-4.783, 0.002, 0.92], [-4.783, 3.239, 0.92], [-3.188, 2.599, 1.841], [-3.188, 0.642, 1.841], [0.0, 2.599, 1.841], [0.0, 0.642, 1.841], [0.0, 0.002, 3.682], [0.0, 3.239, 3.682], [-3.188, 0.002, 3.682], [-3.188, 3.239, 3.682], [-1.6, 2.598, 4.601], [-1.597, 0.641, 4.602], [-4.776, 2.594, 4.593], [-4.78, 0.641, 4.588], [-4.766, 5.187, 6.422], [-1.602, 5.194, 6.443], [-4.758, 3.235, 6.43], [-1.61, 3.236, 6.445], [-6.356, 0.644, 7.311], [-6.366, 2.59, 7.305], [-3.2, 0.632, 7.376], [-3.191, 2.587, 7.396], [-6.348, 3.26, 9.108], [-0.016, 5.2, 9.138], [-3.164, 5.19, 9.236], [-3.198, 3.239, 9.276], [-1.576, 0.692, 9.967], [-1.547, 2.594, 10.106], [-4.77, 0.643, 10.168], [-4.823, 2.649, 10.192], [-5.081, 5.206, 11.792], [-0.13, 3.325, 12.078], [-1.036, 0.734, 12.116], [-1.883, 4.143, 13.413], [-4.145, 3.402, 13.418], [-5.825, 1.644, 13.597], [-3.539, 0.77, 13.588], [-5.018, 4.984, 15.242], [-0.305, 3.288, 15.272], [-2.744, 2.466, 15.201], [-1.103, 0.684, 15.174], [-3.52, 0.756, 16.939], [-5.97, 1.616, 16.954], [-4.266, 3.348, 17.024], [-1.846, 4.233, 16.952], [-5.037, 5.025, 18.718], [-0.338, 3.276, 18.703], [-2.753, 2.399, 18.737], [-1.099, 0.684, 18.725], [-3.52, 0.742, 20.471], [-5.953, 1.61, 20.485], [-4.279, 3.34, 20.45], [-1.829, 4.206, 20.477], [-5.068, 5.004, 22.211], [-0.328, 3.26, 22.245], [-2.768, 2.411, 22.229], [-1.084, 0.662, 22.171]]}}, {"contact_face": "(010)", "contact_strains_percent": [1.2, -4.3], "area_angstrom2": 66.2, "formula": "Ga63N63Pd36Si34", "electron_barrier_eV": 0.94, "hole_barrier_eV": 2.21, "interface_energy_J_per_m2": 1.21, "k_mesh": [4, 4, 1], "largest_force_eV_per_angstrom": 0.064, "relaxation_settled": true, "thickest_mixed_layer_angstrom": 0.3, "contact_atoms": 70, "contact_atoms_over_3.6_angstrom_from_the_semiconductors": 51, "structure_from_the_learned_potential": {"lattice_angstrom": [[3.188, 5.194, 0.0], [-9.565, 5.194, 0.0], [3.248, -2.418, 37.552]], "species": ["Si", "Pd", "Pd", "Pd", "Si", "Pd", "Si", "Si", "Pd", "Pd", "Pd", "Si", "Si", "Pd", "Ga", "Si", "N", "N", "Ga", "Ga", "N", "Ga", "N", "N", "Ga", "Ga", "N", "N", "Ga", "N", "Ga", "Ga", "N", "N", "Ga", "Ga", "N", "N", "N", "N", "Ga", "N", "Ga", "Ga", "Ga", "Ga", "N", "Ga", "N", "Ga", "N", "Ga", "N", "Ga", "N", "Ga", "N", "Ga", "N", "Ga", "N", "Ga", "N", "Ga", "N", "Ga", "N", "Ga", "N", "Ga", "N", "Ga", "N", "Ga", "N", "Ga", "N", "Ga", "N", "Ga", "N", "Ga", "N", "Ga", "N", "Ga", "N", "Ga", "N", "Ga", "N", "Ga", "N", "Ga", "N", "Ga", "N", "Ga", "N", "Ga", "N", "Ga", "N", "Ga", "N", "Ga", "N", "Ga", "N", "Ga", "Ga", "Ga", "Ga", "N", "N", "N", "N", "N", "N", "Ga", "Ga", "Ga", "Ga", "N", "N", "Ga", "Ga", "N", "N", "Ga", "N", "N", "Ga", "N", "Ga", "N", "Ga", "N", "Ga", "N", "Ga", "Si", "Si", "Si", "Pd", "Pd", "Pd", "Pd", "Pd", "Si", "Pd", "Si", "Pd", "Pd", "Si", "Si", "Si", "Si", "Pd", "Pd", "Pd", "Pd", "Si", "Si", "Pd", "Pd", "Si", "Si", "Si", "Si", "Pd", "Pd", "Si", "Si", "Pd", "Pd", "Pd", "Pd", "Si", "Si", "Pd", "Pd", "Si", "Si", "Si", "Si", "Pd", "Pd", "Si", "Si", "Pd", "Pd", "Pd", "Pd", "Si", "Si"], "cartesian_positions_angstrom": [[-5.454, 4.883, -13.544], [-7.86, 4.4, -13.552], [2.144, 5.168, -13.418], [-2.61, 7.72, -13.49], [-1.71, 5.468, -13.429], [-3.088, 1.799, -13.408], [-6.718, 8.12, -13.362], [-0.291, 2.232, -13.122], [-3.754, 5.7, -12.121], [-1.738, 3.677, -11.97], [-6.561, 6.23, -11.912], [-4.69, 7.898, -11.823], [-4.187, 3.298, -11.806], [1.315, 3.131, -11.37], [1.611, 5.246, -10.283], [-7.911, 5.241, -10.121], [-4.77, 8.609, -10.142], [-4.746, 3.252, -10.099], [-1.628, 5.191, -9.977], [-4.847, 5.248, -9.972], [-1.594, 3.284, -9.828], [-6.576, 7.864, -9.347], [0.139, 0.588, -9.323], [0.03, 5.87, -9.238], [0.08, 2.608, -9.248], [-3.184, 7.824, -9.185], [-6.516, 5.794, -9.116], [-3.231, 5.892, -9.101], [-3.171, 2.591, -9.094], [-6.39, 8.415, -7.45], [-6.361, 10.37, -7.394], [0.02, 5.167, -7.372], [0.033, 3.212, -7.377], [-3.186, 8.435, -7.356], [-3.195, 5.189, -7.27], [-6.402, 5.184, -7.259], [-3.211, 3.242, -7.286], [1.614, 5.827, -6.486], [-1.57, 5.821, -6.44], [-8.0, 5.831, -6.426], [-4.805, 7.793, -6.46], [-4.799, 5.842, -6.417], [-7.958, 7.787, -6.441], [-1.573, 2.593, -6.44], [-1.604, 7.776, -6.4], [-1.586, 5.185, -4.583], [-1.59, 3.23, -4.609], [1.6, 5.197, -4.606], [1.6, 3.24, -4.615], [-4.785, 5.196, -4.57], [-4.789, 3.241, -4.59], [-7.98, 5.191, -4.579], [-4.788, 8.43, -4.624], [-3.188, 2.599, -3.682], [0.0, 5.836, -3.682], [0.0, 2.599, -3.682], [0.0, 0.642, -3.682], [-3.188, 7.792, -3.682], [-3.188, 5.836, -3.682], [-6.377, 7.792, -3.682], [-6.377, 5.836, -3.682], [0.0, 5.196, -1.841], [0.0, 3.239, -1.841], [0.0, 0.002, -1.841], [-6.377, 8.433, -1.841], [-3.188, 5.196, -1.841], [-3.188, 3.239, -1.841], [-6.377, 5.196, -1.841], [-3.188, 8.433, -1.841], [-1.594, 2.599, -0.92], [1.594, 5.836, -0.92], [1.594, 2.599, -0.92], [-7.971, 5.836, -0.92], [-4.783, 2.599, -0.92], [-1.594, 5.836, -0.92], [-4.783, 7.792, -0.92], [-4.783, 5.836, -0.92], [1.594, 5.196, 0.92], [1.594, 3.239, 0.92], [-7.971, 5.196, 0.92], [-4.783, 8.433, 0.92], [-1.594, 5.196, 0.92], [-1.594, 3.239, 0.92], [-4.783, 5.196, 0.92], [-4.783, 3.239, 0.92], [0.0, 2.599, 1.841], [0.0, 0.642, 1.841], [-6.377, 7.792, 1.841], [-6.377, 5.836, 1.841], [-3.188, 2.599, 1.841], [0.0, 5.836, 1.841], [-3.188, 7.792, 1.841], [-3.188, 5.836, 1.841], [0.0, 0.002, 3.682], [-6.377, 8.433, 3.682], [-6.377, 5.196, 3.682], [-3.188, 8.433, 3.682], [0.0, 5.196, 3.682], [0.0, 3.239, 3.682], [-3.188, 5.196, 3.682], [-3.188, 3.239, 3.682], [1.597, 2.601, 4.592], [-7.974, 5.84, 4.592], [-4.783, 7.792, 4.591], [-4.775, 5.837, 4.6], [-1.597, 2.601, 4.59], [1.587, 5.837, 4.605], [-4.782, 2.595, 4.59], [-1.592, 5.833, 4.62], [-7.978, 5.202, 6.413], [-4.765, 5.19, 6.423], [1.577, 5.197, 6.431], [-1.584, 5.2, 6.455], [-1.601, 3.247, 6.443], [-4.783, 3.236, 6.439], [-4.784, 8.438, 6.44], [1.601, 3.241, 6.45], [-6.364, 5.838, 7.3], [-0.025, 0.644, 7.329], [-0.005, 2.598, 7.318], [-3.192, 7.777, 7.334], [-3.198, 2.61, 7.348], [-6.36, 7.787, 7.357], [-3.176, 5.824, 7.396], [0.004, 5.85, 7.419], [-6.422, 5.163, 9.099], [-6.36, 10.378, 9.15], [-0.008, 3.294, 9.165], [-3.207, 8.404, 9.165], [-3.182, 5.221, 9.239], [-3.207, 3.259, 9.214], [-6.359, 8.447, 9.244], [0.033, 5.231, 9.261], [-7.973, 5.87, 9.889], [-7.984, 7.754, 9.99], [-4.847, 5.825, 10.07], [-1.602, 2.671, 10.088], [1.653, 5.854, 10.193], [-4.822, 2.694, 10.206], [-1.555, 5.898, 10.244], [-4.78, 7.842, 10.267], [-5.134, 5.195, 11.69], [-0.989, 0.736, 11.906], [-1.474, 5.362, 11.959], [-8.172, 6.335, 12.064], [-3.207, 8.395, 12.261], [-0.574, 3.137, 12.291], [-3.306, 3.862, 12.315], [-5.624, 7.099, 12.975], [1.548, 2.92, 13.561], [0.636, 5.188, 13.6], [-3.562, 5.956, 13.58], [-6.187, 9.731, 13.784], [-1.399, 7.043, 13.8], [-6.969, 5.003, 13.726], [-2.178, 2.342, 13.82], [-0.954, 0.757, 15.414], [-5.78, 3.42, 15.227], [-0.509, 3.217, 15.406], [-5.284, 5.855, 15.515], [-8.089, 6.481, 15.498], [-3.31, 3.927, 15.342], [-6.064, 8.065, 15.472], [-1.297, 5.426, 15.481], [-4.112, 7.865, 17.108], [0.642, 5.242, 17.172], [-6.896, 5.073, 17.195], [-2.139, 2.511, 17.132], [1.425, 3.015, 17.154], [-3.368, 5.599, 17.12], [-6.153, 9.782, 17.222], [-1.356, 7.195, 17.153], [-0.947, 0.835, 18.92], [-5.714, 3.42, 18.884], [-0.53, 3.262, 18.909], [-5.287, 5.866, 18.917], [-8.077, 6.52, 18.91], [-3.295, 3.924, 18.901], [-6.075, 8.085, 18.928], [-1.296, 5.513, 18.908], [-4.122, 7.873, 20.629], [0.654, 5.244, 20.66], [-6.902, 5.114, 20.659], [-2.125, 2.502, 20.661], [1.436, 2.994, 20.694], [-3.362, 5.633, 20.639], [-6.13, 9.793, 20.659], [-1.358, 7.21, 20.665], [-0.889, 0.802, 22.38], [-5.79, 3.469, 22.438], [-0.512, 3.254, 22.386], [-5.288, 5.871, 22.352], [-8.03, 6.504, 22.44], [-3.32, 3.953, 22.397], [-6.014, 8.107, 22.435], [-1.336, 5.478, 22.356]]}, "structure_relaxed_in_r2scan": {"lattice_angstrom": [[3.188, 5.194, 0.0], [-9.565, 5.194, 0.0], [3.243, -2.439, 37.595]], "species": ["Si", "Pd", "Pd", "Pd", "Si", "Pd", "Si", "Si", "Pd", "Pd", "Pd", "Si", "Si", "Pd", "Ga", "Si", "N", "N", "Ga", "Ga", "N", "Ga", "N", "N", "Ga", "Ga", "N", "N", "Ga", "N", "Ga", "Ga", "N", "N", "Ga", "Ga", "N", "N", "N", "N", "Ga", "N", "Ga", "Ga", "Ga", "Ga", "N", "Ga", "N", "Ga", "N", "Ga", "N", "Ga", "N", "Ga", "N", "Ga", "N", "Ga", "N", "Ga", "N", "Ga", "N", "Ga", "N", "Ga", "N", "Ga", "N", "Ga", "N", "Ga", "N", "Ga", "N", "Ga", "N", "Ga", "N", "Ga", "N", "Ga", "N", "Ga", "N", "Ga", "N", "Ga", "N", "Ga", "N", "Ga", "N", "Ga", "N", "Ga", "N", "Ga", "N", "Ga", "N", "Ga", "N", "Ga", "N", "Ga", "N", "Ga", "Ga", "Ga", "Ga", "N", "N", "N", "N", "N", "N", "Ga", "Ga", "Ga", "Ga", "N", "N", "Ga", "Ga", "N", "N", "Ga", "N", "N", "Ga", "N", "Ga", "N", "Ga", "N", "Ga", "N", "Ga", "Si", "Si", "Si", "Pd", "Pd", "Pd", "Pd", "Pd", "Si", "Pd", "Si", "Pd", "Pd", "Si", "Si", "Si", "Si", "Pd", "Pd", "Pd", "Pd", "Si", "Si", "Pd", "Pd", "Si", "Si", "Si", "Si", "Pd", "Pd", "Si", "Si", "Pd", "Pd", "Pd", "Pd", "Si", "Si", "Pd", "Pd", "Si", "Si", "Si", "Si", "Pd", "Pd", "Si", "Si", "Pd", "Pd", "Pd", "Pd", "Si", "Si"], "cartesian_positions_angstrom": [[-5.501, 4.915, -13.534], [-7.902, 4.424, -13.495], [2.168, 5.279, -13.287], [-2.626, 7.759, -13.44], [-1.708, 5.484, -13.386], [-3.115, 1.816, -13.346], [-6.798, 8.198, -13.322], [-0.241, 2.329, -13.121], [-3.777, 5.703, -12.142], [-1.719, 3.678, -11.92], [-6.581, 6.276, -11.914], [-4.726, 7.904, -11.816], [-4.173, 3.33, -11.776], [1.327, 3.16, -11.317], [1.612, 5.384, -10.45], [-7.899, 5.258, -10.147], [-4.764, 8.609, -10.128], [-4.74, 3.278, -10.069], [-1.606, 5.189, -9.966], [-4.856, 5.274, -9.992], [-1.598, 3.296, -9.748], [-6.6, 7.876, -9.354], [0.146, 0.589, -9.319], [0.043, 5.881, -9.231], [0.09, 2.605, -9.246], [-3.184, 7.836, -9.185], [-6.511, 5.801, -9.098], [-3.227, 5.907, -9.103], [-3.184, 2.597, -9.074], [-6.389, 8.422, -7.432], [-6.363, 10.376, -7.422], [0.034, 5.172, -7.394], [0.038, 3.222, -7.352], [-3.186, 8.436, -7.34], [-3.194, 5.199, -7.287], [-6.404, 5.188, -7.27], [-3.214, 3.255, -7.257], [1.62, 5.836, -6.479], [-1.566, 5.825, -6.437], [-8.002, 5.832, -6.417], [-4.809, 7.796, -6.468], [-4.799, 5.846, -6.409], [-7.955, 7.79, -6.441], [-1.569, 2.602, -6.446], [-1.606, 7.778, -6.398], [-1.586, 5.185, -4.596], [-1.589, 3.232, -4.595], [1.6, 5.199, -4.62], [1.601, 3.243, -4.599], [-4.785, 5.197, -4.579], [-4.79, 3.242, -4.574], [-7.981, 5.19, -4.59], [-4.787, 8.429, -4.612], [-3.188, 2.599, -3.682], [0.0, 5.836, -3.682], [0.0, 2.599, -3.682], [0.0, 0.642, -3.682], [-3.188, 7.792, -3.682], [-3.188, 5.836, -3.682], [-6.377, 7.792, -3.682], [-6.377, 5.836, -3.682], [0.0, 5.196, -1.841], [0.0, 3.239, -1.841], [0.0, 0.002, -1.841], [-6.377, 8.433, -1.841], [-3.188, 5.196, -1.841], [-3.188, 3.239, -1.841], [-6.377, 5.196, -1.841], [-3.188, 8.433, -1.841], [-1.594, 2.599, -0.92], [1.594, 5.836, -0.92], [1.594, 2.599, -0.92], [-7.971, 5.836, -0.92], [-4.783, 2.599, -0.92], [-1.594, 5.836, -0.92], [-4.783, 7.792, -0.92], [-4.783, 5.836, -0.92], [1.594, 5.196, 0.92], [1.594, 3.239, 0.92], [-7.971, 5.196, 0.92], [-4.783, 8.433, 0.92], [-1.594, 5.196, 0.92], [-1.594, 3.239, 0.92], [-4.783, 5.196, 0.92], [-4.783, 3.239, 0.92], [0.0, 2.599, 1.841], [0.0, 0.642, 1.841], [-6.377, 7.792, 1.841], [-6.377, 5.836, 1.841], [-3.188, 2.599, 1.841], [0.0, 5.836, 1.841], [-3.188, 7.792, 1.841], [-3.188, 5.836, 1.841], [0.0, 0.002, 3.682], [-6.377, 8.433, 3.682], [-6.377, 5.196, 3.682], [-3.188, 8.433, 3.682], [0.0, 5.196, 3.682], [0.0, 3.239, 3.682], [-3.188, 5.196, 3.682], [-3.188, 3.239, 3.682], [1.598, 2.597, 4.6], [-7.973, 5.838, 4.58], [-4.783, 7.789, 4.598], [-4.774, 5.834, 4.589], [-1.596, 2.598, 4.597], [1.586, 5.835, 4.593], [-4.782, 2.592, 4.596], [-1.591, 5.83, 4.611], [-7.972, 5.192, 6.414], [-4.761, 5.177, 6.424], [1.581, 5.187, 6.43], [-1.581, 5.19, 6.46], [-1.598, 3.237, 6.436], [-4.779, 3.223, 6.431], [-4.777, 8.427, 6.432], [1.608, 3.231, 6.444], [-6.357, 5.827, 7.28], [-0.02, 0.638, 7.304], [0.001, 2.589, 7.328], [-3.189, 7.764, 7.352], [-3.195, 2.598, 7.36], [-6.349, 7.774, 7.373], [-3.174, 5.81, 7.383], [0.009, 5.839, 7.404], [-6.412, 5.137, 9.091], [-6.35, 10.361, 9.14], [0.005, 3.282, 9.155], [-3.193, 8.384, 9.165], [-3.182, 5.199, 9.24], [-3.2, 3.242, 9.206], [-6.339, 8.434, 9.231], [0.04, 5.214, 9.259], [-7.964, 5.849, 9.851], [-7.957, 7.733, 9.983], [-4.845, 5.813, 10.044], [-1.591, 2.665, 10.099], [1.666, 5.85, 10.161], [-4.814, 2.664, 10.238], [-1.553, 5.86, 10.224], [-4.76, 7.855, 10.328], [-5.154, 5.299, 11.696], [-0.988, 0.733, 11.884], [-1.509, 5.367, 11.964], [-8.187, 6.406, 12.042], [-3.085, 8.454, 12.275], [-0.622, 3.141, 12.312], [-3.363, 3.9, 12.311], [-5.59, 7.216, 12.892], [1.552, 2.956, 13.554], [0.612, 5.216, 13.568], [-3.571, 6.008, 13.552], [-6.233, 9.795, 13.76], [-1.399, 7.05, 13.82], [-7.024, 5.052, 13.667], [-2.223, 2.364, 13.82], [-0.99, 0.749, 15.44], [-5.813, 3.467, 15.176], [-0.549, 3.217, 15.391], [-5.338, 5.885, 15.478], [-8.105, 6.53, 15.487], [-3.326, 3.979, 15.321], [-6.062, 8.112, 15.424], [-1.264, 5.434, 15.49], [-4.12, 7.921, 17.097], [0.628, 5.275, 17.245], [-6.919, 5.143, 17.196], [-2.172, 2.565, 17.147], [1.371, 3.034, 17.171], [-3.446, 5.63, 17.103], [-6.178, 9.786, 17.219], [-1.391, 7.211, 17.116], [-0.94, 0.832, 18.965], [-5.723, 3.414, 18.886], [-0.57, 3.264, 18.978], [-5.327, 5.869, 18.963], [-8.096, 6.555, 18.936], [-3.303, 3.971, 18.89], [-6.052, 8.115, 18.945], [-1.305, 5.555, 18.914], [-4.127, 7.907, 20.652], [0.651, 5.293, 20.691], [-6.95, 5.147, 20.708], [-2.191, 2.574, 20.723], [1.38, 3.006, 20.749], [-3.411, 5.633, 20.684], [-6.163, 9.786, 20.708], [-1.395, 7.22, 20.687], [-0.898, 0.778, 22.459], [-5.825, 3.47, 22.522], [-0.541, 3.27, 22.435], [-5.321, 5.884, 22.38], [-8.052, 6.534, 22.49], [-3.342, 3.983, 22.481], [-5.996, 8.133, 22.529], [-1.349, 5.514, 22.417]]}}, {"contact_face": "(100)", "contact_strains_percent": [4.0, 0.3], "area_angstrom2": 66.2, "formula": "Ga64N64Pd37Si36", "electron_barrier_eV": 0.97, "hole_barrier_eV": 2.19, "interface_energy_J_per_m2": 1.42, "rough_electron_barriers_at_the_semiconductors_upper_and_lower_faces_from_the_field_in_its_middle_eV": [0.9, 1.03], "k_mesh": [4, 4, 1], "largest_force_eV_per_angstrom": 0.094, "relaxation_settled": true, "thickest_mixed_layer_angstrom": 0.0, "contact_atoms": 73, "contact_atoms_over_3.6_angstrom_from_the_semiconductors": 51, "structure_from_the_learned_potential": {"lattice_angstrom": [[6.377, 0.0, 0.0], [0.0, 10.388, 0.0], [1.318, -2.262, 38.977]], "species": ["Si", "Si", "Si", "Si", "Si", "Pd", "Si", "Pd", "Pd", "Pd", "Pd", "Pd", "Si", "Si", "Si", "Ga", "Ga", "Ga", "N", "N", "Ga", "N", "N", "N", "Ga", "N", "N", "Ga", "Ga", "N", "Ga", "Ga", "N", "Ga", "N", "Ga", "Ga", "N", "N", "N", "N", "N", "N", "Ga", "Ga", "Ga", "Ga", "Ga", "N", "Ga", "N", "Ga", "N", "Ga", "N", "Ga", "N", "Ga", "N", "Ga", "N", "Ga", "N", "Ga", "N", "Ga", "N", "Ga", "N", "Ga", "N", "Ga", "N", "Ga", "N", "Ga", "N", "Ga", "N", "Ga", "N", "Ga", "N", "Ga", "N", "Ga", "N", "Ga", "N", "Ga", "N", "Ga", "N", "Ga", "N", "Ga", "N", "Ga", "N", "Ga", "N", "Ga", "N", "Ga", "N", "Ga", "N", "Ga", "N", "Ga", "N", "Ga", "Ga", "Ga", "Ga", "N", "N", "N", "N", "N", "Ga", "N", "N", "Ga", "N", "Ga", "Ga", "Ga", "N", "Ga", "Ga", "N", "Ga", "N", "N", "N", "Ga", "N", "N", "N", "Ga", "Ga", "Ga", "Si", "Si", "Si", "Pd", "Pd", "Pd", "Pd", "Pd", "Pd", "Pd", "Si", "Si", "Si", "Si", "Si", "Si", "Pd", "Pd", "Pd", "Pd", "Pd", "Pd", "Si", "Si", "Si", "Si", "Si", "Si", "Pd", "Pd", "Pd", "Pd", "Pd", "Pd", "Si", "Si", "Si", "Si", "Si", "Si", "Pd", "Pd", "Pd", "Pd", "Pd", "Pd", "Si", "Si", "Si", "Si", "Si", "Si", "Pd", "Pd", "Pd", "Pd", "Pd", "Pd"], "cartesian_positions_angstrom": [[3.103, 6.077, -14.479], [3.161, 2.58, -14.398], [3.258, 9.653, -14.356], [6.171, 4.262, -13.354], [0.824, 9.632, -13.411], [6.326, 7.553, -13.124], [0.048, 1.708, -13.005], [4.894, 10.213, -12.684], [1.671, 5.434, -12.565], [2.272, 0.901, -12.577], [4.462, 5.681, -12.529], [4.304, 2.852, -12.329], [1.878, 3.157, -11.792], [4.369, 7.987, -11.767], [1.908, 7.769, -11.74], [1.658, 10.428, -10.226], [4.789, 10.433, -10.197], [4.755, 5.155, -10.108], [4.779, 3.233, -10.107], [1.601, 8.396, -10.109], [1.582, 5.262, -10.068], [1.616, 3.268, -10.059], [4.728, 8.413, -10.076], [0.039, 0.617, -9.275], [6.355, 2.58, -9.242], [3.218, 0.627, -9.203], [6.346, 5.842, -9.189], [6.349, 7.778, -9.204], [3.239, 2.584, -9.173], [3.18, 5.837, -9.141], [3.177, 7.769, -9.088], [0.012, 10.389, -7.39], [0.003, 3.22, -7.385], [6.368, 5.177, -7.343], [6.372, 8.431, -7.381], [3.197, 10.393, -7.348], [3.184, 5.172, -7.312], [3.189, 3.222, -7.342], [3.18, 8.44, -7.31], [4.8, 0.634, -6.457], [1.594, 0.635, -6.455], [4.782, 5.831, -6.431], [1.582, 5.831, -6.434], [1.588, 2.591, -6.438], [4.794, 2.592, -6.436], [4.79, 7.788, -6.42], [1.576, 7.787, -6.42], [4.787, 0.004, -4.599], [4.785, 8.435, -4.601], [4.784, 5.191, -4.586], [4.785, 3.235, -4.605], [1.593, 0.004, -4.599], [1.59, 8.434, -4.6], [1.592, 5.19, -4.588], [1.592, 3.234, -4.606], [3.188, 7.792, -3.682], [3.188, 5.836, -3.682], [3.188, 2.599, -3.682], [3.188, 0.642, -3.682], [6.377, 7.792, -3.682], [6.377, 5.836, -3.682], [6.377, 2.599, -3.682], [6.377, 0.642, -3.682], [6.377, 0.002, -1.841], [6.377, 8.433, -1.841], [6.377, 5.196, -1.841], [6.377, 3.239, -1.841], [3.188, 0.002, -1.841], [3.188, 8.433, -1.841], [3.188, 5.196, -1.841], [3.188, 3.239, -1.841], [4.783, 7.792, -0.92], [4.783, 5.836, -0.92], [4.783, 2.599, -0.92], [4.783, 0.642, -0.92], [1.594, 7.792, -0.92], [1.594, 5.836, -0.92], [1.594, 2.599, -0.92], [1.594, 0.642, -0.92], [1.594, 0.002, 0.92], [1.594, 8.433, 0.92], [1.594, 5.196, 0.92], [1.594, 3.239, 0.92], [4.783, 0.002, 0.92], [4.783, 8.433, 0.92], [4.783, 5.196, 0.92], [4.783, 3.239, 0.92], [6.377, 7.792, 1.841], [6.377, 5.836, 1.841], [6.377, 2.599, 1.841], [6.377, 0.642, 1.841], [3.188, 7.792, 1.841], [3.188, 5.836, 1.841], [3.188, 2.599, 1.841], [3.188, 0.642, 1.841], [3.188, 0.002, 3.682], [3.188, 8.433, 3.682], [3.188, 5.196, 3.682], [3.188, 3.239, 3.682], [6.377, 0.002, 3.682], [6.377, 8.433, 3.682], [6.377, 5.196, 3.682], [6.377, 3.239, 3.682], [1.594, 7.799, 4.606], [1.598, 5.842, 4.6], [1.599, 2.594, 4.579], [1.596, 0.638, 4.608], [4.783, 7.8, 4.604], [4.779, 5.843, 4.592], [4.78, 2.592, 4.581], [4.78, 0.637, 4.607], [4.773, 5.197, 6.404], [1.608, 5.201, 6.418], [1.606, 10.384, 6.44], [4.77, 10.384, 6.44], [1.61, 3.242, 6.422], [4.777, 3.239, 6.425], [4.776, 8.432, 6.47], [1.593, 8.43, 6.474], [6.369, 5.868, 7.292], [0.01, 2.569, 7.275], [6.372, 0.619, 7.342], [3.2, 5.842, 7.369], [3.19, 2.583, 7.336], [3.191, 0.63, 7.393], [6.37, 7.817, 7.395], [3.187, 7.801, 7.392], [6.362, 5.207, 9.06], [0.023, 3.27, 9.075], [3.208, 5.208, 9.188], [0.039, 10.374, 9.182], [3.193, 3.267, 9.201], [3.149, 10.385, 9.264], [3.166, 8.42, 9.275], [6.366, 8.418, 9.302], [1.561, 5.758, 10.036], [4.823, 2.687, 9.992], [4.799, 0.699, 10.065], [4.821, 5.867, 10.133], [1.569, 0.676, 10.074], [1.573, 2.579, 10.096], [4.751, 7.89, 10.283], [1.576, 7.784, 10.307], [1.305, 5.012, 11.617], [5.19, 5.408, 11.811], [5.19, 0.867, 11.772], [6.126, 3.145, 12.176], [1.177, 0.498, 12.341], [2.886, 8.467, 12.456], [2.634, 2.786, 12.632], [0.542, 6.988, 12.828], [3.028, 5.524, 13.019], [5.422, 9.298, 13.088], [3.445, 0.423, 13.34], [4.573, 7.157, 13.631], [4.426, 3.777, 13.826], [1.255, 9.108, 14.156], [1.146, 1.979, 14.334], [1.271, 5.607, 14.722], [3.561, 1.962, 15.334], [3.766, 5.616, 15.597], [3.51, 9.151, 15.364], [6.165, 3.734, 15.435], [6.107, 7.45, 15.516], [6.095, 0.325, 15.495], [2.169, 3.812, 16.401], [2.148, 7.338, 16.413], [2.016, 0.362, 16.379], [5.297, 2.041, 17.195], [5.406, 5.579, 17.283], [5.265, 9.058, 17.234], [2.912, 2.075, 18.143], [2.914, 5.566, 18.209], [2.912, 9.034, 18.177], [0.474, 3.782, 18.203], [0.486, 7.349, 18.228], [0.466, 0.348, 18.25], [4.448, 3.815, 19.134], [4.441, 7.297, 19.169], [4.437, 0.375, 19.157], [1.256, 2.097, 19.983], [1.254, 5.538, 19.974], [1.262, 9.028, 20.011], [3.632, 2.123, 20.912], [3.667, 5.52, 20.92], [3.672, 9.042, 20.935], [6.106, 3.821, 20.942], [6.105, 7.273, 20.951], [6.094, 0.375, 20.978], [2.126, 3.847, 21.973], [2.154, 7.288, 21.845], [2.114, 0.379, 21.903], [5.252, 2.05, 22.728], [5.384, 5.525, 22.752], [5.342, 9.018, 22.757], [2.887, 2.035, 23.712], [3.079, 5.68, 23.676], [2.855, 9.064, 23.674], [0.399, 3.665, 23.685], [0.521, 7.268, 23.631], [0.488, 0.406, 23.756]]}, "structure_relaxed_in_r2scan": {"lattice_angstrom": [[6.377, 0.0, 0.0], [0.0, 10.388, 0.0], [1.261, -2.346, 38.999]], "species": ["Si", "Si", "Si", "Si", "Si", "Pd", "Si", "Pd", "Pd", "Pd", "Pd", "Pd", "Si", "Si", "Si", "Ga", "Ga", "Ga", "N", "N", "Ga", "N", "N", "N", "Ga", "N", "N", "Ga", "Ga", "N", "Ga", "Ga", "N", "Ga", "N", "Ga", "Ga", "N", "N", "N", "N", "N", "N", "Ga", "Ga", "Ga", "Ga", "Ga", "N", "Ga", "N", "Ga", "N", "Ga", "N", "Ga", "N", "Ga", "N", "Ga", "N", "Ga", "N", "Ga", "N", "Ga", "N", "Ga", "N", "Ga", "N", "Ga", "N", "Ga", "N", "Ga", "N", "Ga", "N", "Ga", "N", "Ga", "N", "Ga", "N", "Ga", "N", "Ga", "N", "Ga", "N", "Ga", "N", "Ga", "N", "Ga", "N", "Ga", "N", "Ga", "N", "Ga", "N", "Ga", "N", "Ga", "N", "Ga", "N", "Ga", "N", "Ga", "Ga", "Ga", "Ga", "N", "N", "N", "N", "N", "Ga", "N", "N", "Ga", "N", "Ga", "Ga", "Ga", "N", "Ga", "Ga", "N", "Ga", "N", "N", "N", "Ga", "N", "N", "N", "Ga", "Ga", "Ga", "Si", "Si", "Si", "Pd", "Pd", "Pd", "Pd", "Pd", "Pd", "Pd", "Si", "Si", "Si", "Si", "Si", "Si", "Pd", "Pd", "Pd", "Pd", "Pd", "Pd", "Si", "Si", "Si", "Si", "Si", "Si", "Pd", "Pd", "Pd", "Pd", "Pd", "Pd", "Si", "Si", "Si", "Si", "Si", "Si", "Pd", "Pd", "Pd", "Pd", "Pd", "Pd", "Si", "Si", "Si", "Si", "Si", "Si", "Pd", "Pd", "Pd", "Pd", "Pd", "Pd"], "cartesian_positions_angstrom": [[3.12, 6.139, -14.489], [3.21, 2.686, -14.391], [3.313, 9.763, -14.35], [6.216, 4.263, -13.349], [0.908, 9.636, -13.467], [6.339, 7.618, -13.111], [0.088, 1.712, -13.063], [4.98, 10.184, -12.699], [1.697, 5.468, -12.59], [2.321, 0.92, -12.581], [4.508, 5.709, -12.574], [4.349, 2.859, -12.343], [1.844, 3.167, -11.815], [4.38, 7.99, -11.738], [1.905, 7.788, -11.731], [1.66, 10.445, -10.244], [4.786, 10.44, -10.219], [4.75, 5.18, -10.144], [4.763, 3.255, -10.092], [1.586, 8.404, -10.091], [1.588, 5.282, -10.086], [1.607, 3.286, -10.075], [4.706, 8.415, -10.039], [0.036, 0.63, -9.277], [6.341, 2.593, -9.252], [3.217, 0.638, -9.199], [6.347, 5.847, -9.193], [6.336, 7.781, -9.197], [3.226, 2.592, -9.182], [3.177, 5.845, -9.135], [3.158, 7.777, -9.069], [0.01, 10.392, -7.403], [0.002, 3.224, -7.384], [6.365, 5.179, -7.358], [6.365, 8.434, -7.368], [3.195, 10.399, -7.356], [3.181, 5.174, -7.322], [3.182, 3.226, -7.339], [3.171, 8.447, -7.29], [4.8, 0.638, -6.454], [1.59, 0.638, -6.453], [4.782, 5.833, -6.429], [1.577, 5.832, -6.431], [1.584, 2.591, -6.442], [4.79, 2.594, -6.443], [4.784, 7.789, -6.42], [1.568, 7.787, -6.416], [4.787, 0.004, -4.605], [4.784, 8.436, -4.593], [4.784, 5.191, -4.592], [4.785, 3.236, -4.603], [1.592, 0.004, -4.604], [1.589, 8.436, -4.592], [1.591, 5.19, -4.593], [1.592, 3.235, -4.601], [3.188, 7.792, -3.682], [3.188, 5.836, -3.682], [3.188, 2.599, -3.682], [3.188, 0.642, -3.682], [6.377, 7.792, -3.682], [6.377, 5.836, -3.682], [6.377, 2.599, -3.682], [6.377, 0.642, -3.682], [6.377, 0.002, -1.841], [6.377, 8.433, -1.841], [6.377, 5.196, -1.841], [6.377, 3.239, -1.841], [3.188, 0.002, -1.841], [3.188, 8.433, -1.841], [3.188, 5.196, -1.841], [3.188, 3.239, -1.841], [4.783, 7.792, -0.92], [4.783, 5.836, -0.92], [4.783, 2.599, -0.92], [4.783, 0.642, -0.92], [1.594, 7.792, -0.92], [1.594, 5.836, -0.92], [1.594, 2.599, -0.92], [1.594, 0.642, -0.92], [1.594, 0.002, 0.92], [1.594, 8.433, 0.92], [1.594, 5.196, 0.92], [1.594, 3.239, 0.92], [4.783, 0.002, 0.92], [4.783, 8.433, 0.92], [4.783, 5.196, 0.92], [4.783, 3.239, 0.92], [6.377, 7.792, 1.841], [6.377, 5.836, 1.841], [6.377, 2.599, 1.841], [6.377, 0.642, 1.841], [3.188, 7.792, 1.841], [3.188, 5.836, 1.841], [3.188, 2.599, 1.841], [3.188, 0.642, 1.841], [3.188, 0.002, 3.682], [3.188, 8.433, 3.682], [3.188, 5.196, 3.682], [3.188, 3.239, 3.682], [6.377, 0.002, 3.682], [6.377, 8.433, 3.682], [6.377, 5.196, 3.682], [6.377, 3.239, 3.682], [1.594, 7.799, 4.614], [1.599, 5.841, 4.598], [1.6, 2.594, 4.586], [1.596, 0.639, 4.604], [4.783, 7.799, 4.611], [4.779, 5.842, 4.59], [4.78, 2.593, 4.588], [4.78, 0.64, 4.598], [4.776, 5.201, 6.411], [1.613, 5.203, 6.426], [1.608, 10.388, 6.446], [4.774, 10.386, 6.438], [1.621, 3.245, 6.421], [4.786, 3.243, 6.425], [4.783, 8.434, 6.467], [1.6, 8.433, 6.472], [6.375, 5.872, 7.29], [0.02, 2.574, 7.289], [6.371, 0.626, 7.333], [3.204, 5.845, 7.371], [3.201, 2.586, 7.351], [3.198, 0.636, 7.381], [6.377, 7.822, 7.409], [3.194, 7.805, 7.407], [6.366, 5.217, 9.064], [0.052, 3.28, 9.08], [3.214, 5.212, 9.199], [0.032, 10.376, 9.184], [3.217, 3.273, 9.203], [3.153, 10.386, 9.257], [3.183, 8.424, 9.27], [6.383, 8.423, 9.301], [1.564, 5.765, 10.036], [4.855, 2.705, 10.015], [4.794, 0.715, 10.061], [4.826, 5.87, 10.131], [1.569, 0.677, 10.031], [1.597, 2.57, 10.113], [4.77, 7.922, 10.332], [1.604, 7.798, 10.33], [1.284, 5.03, 11.631], [5.18, 5.409, 11.816], [5.126, 0.877, 11.789], [6.06, 3.137, 12.24], [1.162, 0.536, 12.325], [2.841, 8.473, 12.53], [2.568, 2.826, 12.586], [0.503, 7.01, 12.793], [3.019, 5.503, 13.037], [5.409, 9.277, 12.999], [3.394, 0.412, 13.318], [4.55, 7.145, 13.599], [4.362, 3.757, 13.824], [1.201, 9.138, 14.127], [1.135, 1.932, 14.322], [1.22, 5.593, 14.664], [3.543, 1.988, 15.358], [3.711, 5.598, 15.611], [3.477, 9.143, 15.367], [6.168, 3.709, 15.371], [6.11, 7.442, 15.478], [6.055, 0.291, 15.49], [2.184, 3.794, 16.421], [2.141, 7.348, 16.4], [1.983, 0.359, 16.366], [5.29, 2.037, 17.157], [5.406, 5.581, 17.225], [5.229, 9.033, 17.192], [2.887, 2.032, 18.156], [2.924, 5.574, 18.211], [2.897, 9.046, 18.159], [0.456, 3.789, 18.152], [0.454, 7.352, 18.2], [0.412, 0.312, 18.252], [4.413, 3.802, 19.149], [4.415, 7.294, 19.195], [4.422, 0.371, 19.169], [1.214, 2.124, 19.959], [1.247, 5.53, 19.932], [1.246, 8.999, 19.996], [3.604, 2.143, 20.911], [3.632, 5.51, 20.934], [3.673, 9.009, 20.93], [6.102, 3.874, 20.932], [6.104, 7.203, 20.952], [6.083, 0.393, 20.961], [2.115, 3.849, 22.031], [2.15, 7.3, 21.864], [2.1, 0.359, 21.888], [5.245, 2.021, 22.694], [5.409, 5.514, 22.782], [5.352, 9.038, 22.715], [2.891, 2.011, 23.692], [3.085, 5.694, 23.671], [2.87, 9.124, 23.681], [0.342, 3.61, 23.688], [0.497, 7.317, 23.615], [0.473, 0.408, 23.749]]}}, {"contact_face": "(100)", "contact_strains_percent": [6.2, -1.7], "area_angstrom2": 66.2, "formula": "Ga64N64Pd25Si27", "electron_barrier_eV": 0.74, "hole_barrier_eV": 2.41, "interface_energy_J_per_m2": 1.33, "rough_electron_barriers_at_the_semiconductors_upper_and_lower_faces_from_the_field_in_its_middle_eV": [0.66, 0.83], "k_mesh": [4, 4, 1], "largest_force_eV_per_angstrom": 0.078, "relaxation_settled": true, "thickest_mixed_layer_angstrom": 0.0, "contact_atoms": 52, "contact_atoms_over_3.6_angstrom_from_the_semiconductors": 30, "structure_from_the_learned_potential": {"lattice_angstrom": [[3.188, 5.194, 0.0], [-9.565, 5.194, 0.0], [-0.199, 2.88, 34.328]], "species": ["Si", "Si", "Si", "Pd", "Pd", "Pd", "Pd", "Pd", "Pd", "Pd", "Si", "Si", "Si", "Si", "Ga", "Ga", "Ga", "N", "Ga", "N", "N", "N", "N", "N", "N", "Ga", "N", "Ga", "Ga", "Ga", "Ga", "Ga", "Ga", "N", "N", "Ga", "N", "N", "N", "N", "N", "N", "Ga", "Ga", "Ga", "Ga", "Ga", "N", "Ga", "N", "Ga", "N", "Ga", "N", "Ga", "N", "Ga", "N", "Ga", "N", "Ga", "N", "Ga", "N", "Ga", "N", "Ga", "N", "Ga", "N", "Ga", "N", "Ga", "N", "Ga", "N", "Ga", "N", "Ga", "N", "Ga", "N", "Ga", "N", "Ga", "N", "Ga", "N", "Ga", "N", "Ga", "N", "Ga", "N", "Ga", "N", "Ga", "N", "Ga", "N", "Ga", "N", "Ga", "N", "Ga", "N", "Ga", "N", "Ga", "N", "Ga", "Ga", "Ga", "Ga", "N", "N", "N", "N", "N", "Ga", "N", "N", "N", "Ga", "Ga", "Ga", "Ga", "N", "Ga", "Ga", "Ga", "N", "N", "N", "N", "Ga", "N", "N", "Ga", "N", "Ga", "Ga", "Si", "Si", "Si", "Si", "Si", "Pd", "Pd", "Pd", "Pd", "Pd", "Pd", "Si", "Si", "Si", "Si", "Si", "Si", "Pd", "Pd", "Pd", "Pd", "Pd", "Pd", "Si", "Si", "Si", "Si", "Si", "Si", "Pd", "Pd", "Pd", "Pd", "Pd", "Pd", "Si", "Si", "Si"], "cartesian_positions_angstrom": [[-0.627, 1.412, -14.151], [-7.159, 5.071, -14.004], [-3.742, 3.41, -13.707], [0.485, 3.577, -13.258], [-6.102, 9.386, -13.264], [-3.287, 8.143, -13.162], [0.505, 6.441, -12.775], [-4.991, 5.526, -12.863], [-2.125, 5.222, -12.713], [0.091, 1.235, -11.883], [-1.498, 3.081, -11.818], [-1.518, 7.462, -11.752], [-5.179, 7.679, -11.751], [-7.601, 7.895, -11.648], [-4.822, 5.177, -10.321], [1.6, 5.292, -10.208], [-8.035, 5.19, -10.164], [-4.752, 3.141, -10.196], [-1.628, 5.276, -10.14], [-4.808, 8.376, -10.125], [-1.568, 3.305, -10.063], [1.666, 3.325, -10.013], [-6.401, 5.768, -9.248], [0.004, 5.842, -9.22], [-3.262, 5.8, -9.236], [-3.204, 7.749, -9.212], [-0.012, 0.68, -9.145], [-3.167, 2.596, -9.17], [0.041, 2.627, -9.153], [-6.36, 7.736, -9.094], [-6.382, 5.163, -7.37], [-3.208, 5.189, -7.369], [0.005, 5.199, -7.351], [-3.186, 8.405, -7.394], [-3.188, 3.235, -7.363], [-6.384, 10.38, -7.315], [0.009, 3.251, -7.338], [-6.366, 8.422, -7.312], [-1.605, 5.828, -6.464], [-4.796, 5.82, -6.454], [-7.964, 5.825, -6.443], [1.588, 5.841, -6.433], [-1.595, 7.781, -6.438], [-1.591, 2.603, -6.425], [-4.768, 7.773, -6.417], [-7.972, 7.78, -6.408], [-1.596, 5.198, -4.597], [-1.595, 3.244, -4.604], [1.592, 5.196, -4.583], [1.594, 3.242, -4.595], [-4.784, 5.192, -4.594], [-4.784, 3.235, -4.614], [-7.968, 5.192, -4.587], [-4.778, 8.431, -4.602], [-3.188, 2.599, -3.682], [0.0, 5.836, -3.682], [0.0, 2.599, -3.682], [0.0, 0.642, -3.682], [-3.188, 7.792, -3.682], [-3.188, 5.836, -3.682], [-6.377, 7.792, -3.682], [-6.377, 5.836, -3.682], [0.0, 5.196, -1.841], [0.0, 3.239, -1.841], [0.0, 0.002, -1.841], [-6.377, 8.433, -1.841], [-3.188, 5.196, -1.841], [-3.188, 3.239, -1.841], [-6.377, 5.196, -1.841], [-3.188, 8.433, -1.841], [-1.594, 2.599, -0.92], [1.594, 5.836, -0.92], [1.594, 2.599, -0.92], [-7.971, 5.836, -0.92], [-4.783, 2.599, -0.92], [-1.594, 5.836, -0.92], [-4.783, 7.792, -0.92], [-4.783, 5.836, -0.92], [1.594, 5.196, 0.92], [1.594, 3.239, 0.92], [-7.971, 5.196, 0.92], [-4.783, 8.433, 0.92], [-1.594, 5.196, 0.92], [-1.594, 3.239, 0.92], [-4.783, 5.196, 0.92], [-4.783, 3.239, 0.92], [0.0, 2.599, 1.841], [0.0, 0.642, 1.841], [-6.377, 7.792, 1.841], [-6.377, 5.836, 1.841], [-3.188, 2.599, 1.841], [0.0, 5.836, 1.841], [-3.188, 7.792, 1.841], [-3.188, 5.836, 1.841], [0.0, 0.002, 3.682], [-6.377, 8.433, 3.682], [-6.377, 5.196, 3.682], [-3.188, 8.433, 3.682], [0.0, 5.196, 3.682], [0.0, 3.239, 3.682], [-3.188, 5.196, 3.682], [-3.188, 3.239, 3.682], [1.596, 2.601, 4.595], [-7.971, 5.838, 4.611], [-4.783, 7.797, 4.592], [-4.785, 5.84, 4.604], [-1.591, 2.594, 4.578], [1.594, 5.832, 4.612], [-4.786, 2.602, 4.588], [-1.592, 5.841, 4.6], [-1.59, 5.191, 6.415], [-4.787, 5.196, 6.422], [-7.966, 5.202, 6.435], [1.599, 5.184, 6.434], [-1.588, 3.238, 6.421], [-4.792, 3.239, 6.447], [-4.788, 8.441, 6.451], [1.598, 3.232, 6.461], [-3.185, 5.848, 7.33], [-3.178, 2.58, 7.304], [0.002, 0.645, 7.369], [0.001, 5.819, 7.372], [-6.373, 5.838, 7.378], [-0.012, 2.6, 7.347], [-3.203, 7.805, 7.361], [-6.369, 7.792, 7.368], [-3.195, 5.154, 9.11], [-3.17, 3.203, 9.13], [-6.349, 10.397, 9.177], [-0.021, 5.166, 9.187], [-6.345, 5.216, 9.202], [-0.048, 3.219, 9.205], [-3.208, 8.461, 9.24], [-6.368, 8.45, 9.232], [-4.74, 5.905, 10.068], [-1.593, 7.777, 10.052], [-1.634, 5.792, 10.102], [-7.942, 5.894, 10.115], [1.565, 2.7, 10.144], [1.613, 5.777, 10.159], [-1.63, 2.615, 10.235], [-4.799, 7.909, 10.275], [1.641, 4.964, 11.734], [-4.454, 5.56, 11.779], [-1.925, 5.424, 11.834], [-7.969, 5.782, 11.876], [-4.094, 3.31, 12.176], [-1.751, 3.169, 12.659], [1.01, 2.779, 12.676], [-5.916, 9.12, 12.729], [-3.336, 7.383, 13.037], [-6.084, 6.344, 13.217], [0.001, 5.788, 13.208], [-0.582, 0.994, 13.656], [-7.133, 4.334, 14.032], [-4.249, 2.539, 14.304], [-0.921, 4.449, 14.939], [-4.186, 6.152, 14.948], [-7.161, 7.935, 14.785], [0.435, 6.436, 15.814], [-2.868, 8.138, 15.87], [-6.021, 9.891, 15.622], [-3.225, 4.116, 15.846], [-6.506, 5.794, 15.888], [0.104, 2.363, 15.604], [-1.976, 6.05, 16.757], [-5.186, 7.798, 16.729], [1.266, 4.328, 16.652], [-1.96, 2.646, 17.591], [-5.147, 4.349, 17.664], [-8.316, 6.024, 17.563], [-0.18, 5.826, 18.429], [-3.095, 7.569, 18.702], [-6.458, 9.265, 18.508], [-2.891, 4.72, 18.679], [-5.938, 6.435, 18.561], [0.376, 2.944, 18.444], [-4.012, 2.786, 19.563], [-7.32, 4.442, 19.369], [-1.064, 0.933, 19.281]]}, "structure_relaxed_in_r2scan": {"lattice_angstrom": [[3.188, 5.194, 0.0], [-9.565, 5.194, 0.0], [-0.162, 2.777, 34.31]], "species": ["Si", "Si", "Si", "Pd", "Pd", "Pd", "Pd", "Pd", "Pd", "Pd", "Si", "Si", "Si", "Si", "Ga", "Ga", "Ga", "N", "Ga", "N", "N", "N", "N", "N", "N", "Ga", "N", "Ga", "Ga", "Ga", "Ga", "Ga", "Ga", "N", "N", "Ga", "N", "N", "N", "N", "N", "N", "Ga", "Ga", "Ga", "Ga", "Ga", "N", "Ga", "N", "Ga", "N", "Ga", "N", "Ga", "N", "Ga", "N", "Ga", "N", "Ga", "N", "Ga", "N", "Ga", "N", "Ga", "N", "Ga", "N", "Ga", "N", "Ga", "N", "Ga", "N", "Ga", "N", "Ga", "N", "Ga", "N", "Ga", "N", "Ga", "N", "Ga", "N", "Ga", "N", "Ga", "N", "Ga", "N", "Ga", "N", "Ga", "N", "Ga", "N", "Ga", "N", "Ga", "N", "Ga", "N", "Ga", "N", "Ga", "N", "Ga", "Ga", "Ga", "Ga", "N", "N", "N", "N", "N", "Ga", "N", "N", "N", "Ga", "Ga", "Ga", "Ga", "N", "Ga", "Ga", "Ga", "N", "N", "N", "N", "Ga", "N", "N", "Ga", "N", "Ga", "Ga", "Si", "Si", "Si", "Si", "Si", "Pd", "Pd", "Pd", "Pd", "Pd", "Pd", "Si", "Si", "Si", "Si", "Si", "Si", "Pd", "Pd", "Pd", "Pd", "Pd", "Pd", "Si", "Si", "Si", "Si", "Si", "Si", "Pd", "Pd", "Pd", "Pd", "Pd", "Pd", "Si", "Si", "Si"], "cartesian_positions_angstrom": [[-0.62, 1.511, -14.168], [-7.105, 5.142, -14.019], [-3.496, 3.503, -13.559], [0.525, 3.63, -13.254], [-6.059, 9.478, -13.182], [-3.304, 8.222, -13.147], [0.513, 6.476, -12.769], [-4.9, 5.479, -12.834], [-2.101, 5.364, -12.645], [0.038, 1.332, -11.882], [-1.518, 3.175, -11.841], [-1.531, 7.579, -11.767], [-5.177, 7.681, -11.769], [-7.583, 7.862, -11.671], [-4.82, 5.196, -10.301], [1.619, 5.312, -10.257], [-8.061, 5.224, -10.243], [-4.756, 3.167, -10.153], [-1.628, 5.31, -10.149], [-4.815, 8.388, -10.124], [-1.57, 3.334, -10.057], [1.67, 3.33, -10.032], [-6.413, 5.785, -9.248], [0.011, 5.859, -9.218], [-3.26, 5.825, -9.212], [-3.216, 7.769, -9.216], [-0.016, 0.687, -9.119], [-3.154, 2.603, -9.174], [0.045, 2.627, -9.176], [-6.364, 7.754, -9.104], [-6.392, 5.177, -7.395], [-3.208, 5.199, -7.375], [0.009, 5.209, -7.376], [-3.19, 8.417, -7.379], [-3.186, 3.244, -7.351], [-6.386, 10.394, -7.334], [0.01, 3.26, -7.338], [-6.369, 8.43, -7.303], [-1.603, 5.836, -6.457], [-4.8, 5.826, -6.447], [-7.964, 5.831, -6.432], [1.584, 5.847, -6.422], [-1.595, 7.788, -6.447], [-1.587, 2.607, -6.435], [-4.772, 7.779, -6.424], [-7.975, 7.786, -6.418], [-1.594, 5.2, -4.611], [-1.594, 3.244, -4.594], [1.591, 5.197, -4.596], [1.594, 3.241, -4.585], [-4.786, 5.192, -4.606], [-4.784, 3.235, -4.603], [-7.968, 5.194, -4.6], [-4.778, 8.432, -4.591], [-3.188, 2.599, -3.682], [0.0, 5.836, -3.682], [0.0, 2.599, -3.682], [0.0, 0.642, -3.682], [-3.188, 7.792, -3.682], [-3.188, 5.836, -3.682], [-6.377, 7.792, -3.682], [-6.377, 5.836, -3.682], [0.0, 5.196, -1.841], [0.0, 3.239, -1.841], [0.0, 0.002, -1.841], [-6.377, 8.433, -1.841], [-3.188, 5.196, -1.841], [-3.188, 3.239, -1.841], [-6.377, 5.196, -1.841], [-3.188, 8.433, -1.841], [-1.594, 2.599, -0.92], [1.594, 5.836, -0.92], [1.594, 2.599, -0.92], [-7.971, 5.836, -0.92], [-4.783, 2.599, -0.92], [-1.594, 5.836, -0.92], [-4.783, 7.792, -0.92], [-4.783, 5.836, -0.92], [1.594, 5.196, 0.92], [1.594, 3.239, 0.92], [-7.971, 5.196, 0.92], [-4.783, 8.433, 0.92], [-1.594, 5.196, 0.92], [-1.594, 3.239, 0.92], [-4.783, 5.196, 0.92], [-4.783, 3.239, 0.92], [0.0, 2.599, 1.841], [0.0, 0.642, 1.841], [-6.377, 7.792, 1.841], [-6.377, 5.836, 1.841], [-3.188, 2.599, 1.841], [0.0, 5.836, 1.841], [-3.188, 7.792, 1.841], [-3.188, 5.836, 1.841], [0.0, 0.002, 3.682], [-6.377, 8.433, 3.682], [-6.377, 5.196, 3.682], [-3.188, 8.433, 3.682], [0.0, 5.196, 3.682], [0.0, 3.239, 3.682], [-3.188, 5.196, 3.682], [-3.188, 3.239, 3.682], [1.597, 2.598, 4.604], [-7.97, 5.835, 4.602], [-4.783, 7.796, 4.607], [-4.785, 5.838, 4.596], [-1.593, 2.592, 4.584], [1.594, 5.83, 4.601], [-4.788, 2.602, 4.602], [-1.592, 5.841, 4.59], [-1.594, 5.19, 6.418], [-4.79, 5.196, 6.431], [-7.964, 5.196, 6.442], [1.597, 5.18, 6.438], [-1.597, 3.236, 6.407], [-4.799, 3.239, 6.443], [-4.788, 8.436, 6.448], [1.598, 3.228, 6.447], [-3.186, 5.851, 7.32], [-3.184, 2.582, 7.318], [0.002, 0.641, 7.352], [-0.001, 5.82, 7.355], [-6.374, 5.836, 7.374], [-0.016, 2.595, 7.342], [-3.209, 7.809, 7.392], [-6.371, 7.792, 7.39], [-3.199, 5.161, 9.114], [-3.177, 3.212, 9.126], [-6.345, 10.387, 9.177], [-0.03, 5.156, 9.184], [-6.344, 5.218, 9.223], [-0.061, 3.217, 9.165], [-3.216, 8.464, 9.247], [-6.376, 8.448, 9.219], [-4.735, 5.897, 10.069], [-1.596, 7.792, 10.081], [-1.634, 5.799, 10.084], [-7.947, 5.906, 10.107], [1.543, 2.712, 10.158], [1.604, 5.765, 10.128], [-1.626, 2.597, 10.215], [-4.813, 7.947, 10.358], [1.629, 4.938, 11.718], [-4.451, 5.58, 11.79], [-1.912, 5.44, 11.835], [-7.973, 5.777, 11.889], [-4.038, 3.318, 12.197], [-1.704, 3.173, 12.603], [1.011, 2.781, 12.652], [-5.895, 9.084, 12.672], [-3.325, 7.38, 12.986], [-6.084, 6.283, 13.231], [0.02, 5.827, 13.199], [-0.501, 0.998, 13.58], [-7.151, 4.305, 14.088], [-4.232, 2.575, 14.346], [-0.931, 4.518, 14.946], [-4.093, 6.167, 14.971], [-7.199, 7.904, 14.781], [0.387, 6.451, 15.828], [-2.833, 8.141, 15.875], [-6.036, 9.924, 15.537], [-3.164, 4.128, 15.908], [-6.421, 5.773, 15.888], [-0.016, 2.401, 15.574], [-1.986, 6.099, 16.864], [-5.201, 7.815, 16.694], [1.262, 4.303, 16.624], [-1.912, 2.651, 17.608], [-5.161, 4.382, 17.706], [-8.366, 6.057, 17.432], [-0.071, 5.85, 18.422], [-3.095, 7.598, 18.768], [-6.399, 9.268, 18.45], [-2.866, 4.743, 18.729], [-6.141, 6.462, 18.51], [0.439, 2.94, 18.484], [-3.974, 2.777, 19.584], [-7.344, 4.453, 19.373], [-0.937, 0.92, 19.318]]}}], "notes_on_the_results": {"notes": ["in 1 of its 4 cells the two crystals have mixed, so the interface isn't abrupt: the barrier there is that of the mixed layer found, and not of the contact's own crystal and face, and the interface energy includes the heat of that reaction, as far as this thin cell and short search let it go", "the search could add or remove atoms at the chemical potentials given, as if from a reservoir, and the interface energy includes what that gained; had the two crystals been their only source, with pure elements left over, the same cells would give 1.35 J/m², or less if those elements reacted in turn"]}, "run_times": ["structure search with the learned potential PET-MAD, 4 runs (100 to 201 atoms): 467 to 1,126 s each on 16 vCPUs (AMD EPYC).", "r²SCAN relaxation in our DFT code, 4 runs (100 to 201 atoms): 97 to 703 s each on 16 vCPUs (AMD EPYC, Intel Xeon).", "r²SCAN single point in our DFT code (100 atoms): 294 s on 16 vCPUs (AMD EPYC).", "r²SCAN single point in our DFT code, 3 runs (180 to 201 atoms): 280 to 446 s each on 16 vCPUs (AMD EPYC, Intel Xeon)."]}